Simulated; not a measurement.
{"formula": "TiNbMnRh", "space_group": "P4mm", "property": "orbital make-up of the electronic states", "method": {"name": "r²SCAN, with Löwdin's projections of the states", "program": "our DFT code", "known_error": "In our tests on 61 crystals, our DFT code and VASP agreed within 0.05 eV on a centre and 1 point on a share nine times in ten, but another choice of orbitals often changes a share by 10 to 60% of itself, and typically moves a centre by 0.1 eV, or by 0.3 for an early metal's d and 0.7 for a metal's p."}, "notes": ["Our DFT code projects the states on free atoms' orbitals, made orthogonal by Löwdin's method, and our own script averages over energy, so counts and shares are approximate.", "A shell's centre is the mean energy of the middle 80% of its filled states, over all its element's atoms, and its marks are the means around their 10% and 90% points. Its count includes its share of the bonds, so a formally empty shell has one too.", "Energies are from the Fermi level, and states are counted down to −12 eV, or −17 for Ti 3d and Nb 4d. A shell may have gaps between its marks, so its centre is a mean and needn't be a level. Weight in a distant band can pull a mark far out, and the centre too.", "Densities of states are of both spins, and are converged to about 5%, except beside narrow peaks and in dips. Those at the Fermi level are averaged over about 0.1 eV, so beside a steep edge they take in its tail.", "The rest of the states lies in shells that aren't named, such as most elements' outer s, or in no orbital, as between the atoms. Most metals' empty p shells aren't projected on, so their neighbours' counts and shares take in part of that weight.", "The remaining notes are on the crystal's structure and ground state.", "r²SCAN can give a metal moments that are too large, or that the real one lacks, and can choose the wrong order."], "values": {"filled_shells": {"Ti 3d": {"electrons_per_atom": 2.9, "centre_eV": -2.26, "lower_mark_eV": -4.4, "upper_mark_eV": -0.6}, "Nb 4d": {"electrons_per_atom": 4.3, "centre_eV": -2.23, "lower_mark_eV": -4.5, "upper_mark_eV": -0.5}, "Mn 3d": {"electrons_per_atom": 5.7, "centre_eV": -2.54, "lower_mark_eV": -3.9, "upper_mark_eV": -0.9}, "Rh 4d": {"electrons_per_atom": 8.3, "centre_eV": -3.33, "lower_mark_eV": -4.7, "upper_mark_eV": -1.6}}, "states_at_the_fermi_level_per_eV_per_atom": 0.45, "mean_states_per_eV_per_atom_in_ranges_from_the_fermi_level": {"−1.5 to 0 eV": 0.88, "−0.3 to 0 eV": 0.49, "0 to 0.3 eV": 0.5, "0 to 1.5 eV": 1.05}, "shares_at_the_fermi_level_percent": {"Nb 4d": 33, "Ti 3d": 19, "Mn 3d": 16, "Rh 4d": 15, "the rest": 17}, "states_at_the_fermi_level_per_eV_per_atom_of_its_element": {"Ti 3d": 0.35, "Nb 4d": 0.59, "Mn 3d": 0.3, "Rh 4d": 0.26}}, "structure": {"cell": {"a": 2.935, "c": 7.099}, "sites": [["Ti", "1a", 0, 0, 0], ["Nb", "1a", 0, 0, 0.5043], ["Mn", "1b", 0.5, 0.5, 0.2355], ["Rh", "1b", 0.5, 0.5, 0.7765]], "relaxed_in": "r²SCAN", "starting_structure": "a calculated one from the Alexandria database"}, "ground_state": {"method": "r²SCAN", "program": "our DFT code", "energy_above_hull_meV_per_atom": 89, "magnetic_order": "antiferromagnetic"}, "notes_on_the_results": {"notes": ["Within 1.5 eV of the Fermi level the density of states, per eV and atom and averaged over about 0.1 eV, is highest (1.66) at +0.80 eV. Within 1.5 eV of the Fermi level it is lowest (0.44) at +0.05 eV."]}, "run_times": {"this_property": ["Our DFT code, r²SCAN single point with density of states (8 atoms, 432 k-points, 2,420-point k-mesh for the density of states, spin-polarised): 41 s on 16 vCPUs (AMD EPYC)."]}}